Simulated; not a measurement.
{"formula": "AgVS2", "space_group": "P6_3/mmc", "property": "altermagnetism and spin splitting", "method": {"name": "r²SCAN", "program": "dft", "known_error": "Its classing of a given order agreed with a second analysis for all 137 antiferromagnets in our tests, so it is as sure as the calculated order and structure."}, "notes": ["The remaining notes are on the crystal's structure and ground state.", "r²SCAN can give a metal moments that are too large, or that the real one lacks, and can choose the wrong order."], "caution": "The crystal's structure or ground state is in some doubt; see the notes after the results.", "structure": {"cell": {"a": 3.246, "c": 15.316}, "sites": [["Ag", "2a", 0, 0, 0], ["V", "2c", "1/3", "2/3", 0.25], ["S", "4e", 0, 0, 0.1565]], "relaxed_in": "r²SCAN", "starting_structure": "a calculated one, made by putting other elements into a structure from the Materials Project or the Crystallography Open Database and relaxing it with the learned potential PET-OMat"}, "values": {"is_altermagnet": false, "largest_spin_moment_within_a_sphere_μB": 0.84}, "ground_state": {"method": "r²SCAN", "program": "dft", "energy_above_hull_meV_per_atom": 6, "magnetic_order": "antiferromagnetic"}, "notes_on_the_results": {"notes": ["In the calculated order, spins are opposed in 2/3 of the V–V pairs at 3.25 Å. The real crystal's pattern can be another.", "It isn't an altermagnet, since a translation takes one spin's atoms to the other's, which makes the two spins' bands the same at every k-point. None of the orders that were searched is one.", "The remaining notes are on the crystal's structure and ground state.", "Learned potentials relaxed some other structures of this formula and put them higher, and DFT didn't calculate them, so one may still be lower.", "In its magnetic order, a distortion strains the crystal by up to 0.4% and shifts atoms by up to 0.06 Å, which is averaged out in the structure that is given.", "The ground state's bands, in r²SCAN, touch or overlap only slightly, and that functional can close a real gap."]}}